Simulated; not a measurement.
{"formula": "CuZn2AlTe4", "space_group": "I-42m", "property": "electronic permittivity and Born charges", "method": {"name": "HSE06 perturbation theory, with the ions held, on the structure from r²SCAN+rVV10", "program": "dft", "known_error": "In our tests of HSE06 on 19 crystals without moments, the electronic permittivity was typically 2% from the measured one, and at worst 35% too low."}, "notes": ["The indices and the reflectance, at normal incidence, hold well below the gap and above the vibrations, and the polarisability is by Clausius and Mossotti's relation. A single permittivity is a mean over directions, and the single index and the reflectance follow from the mean electronic permittivity. The principal indices are listed lowest first, and the birefringence is their spread.", "Tensors have x along a and y in the plane of a and b, and a Born tensor is that of the atom at its site's listed position, with a row for each direction of the field.", "The structure's stability wasn't tested in HSE06.", "The values leave out spin–orbit coupling.", "The remaining notes are on the crystal's structure and ground state.", "r²SCAN+rVV10 puts Cu's and Ag's filled d levels too high, so such a compound's gap is typically 0.6 to 1.1 eV too narrow, and can close.", "With spin–orbit coupling a gap in r²SCAN+rVV10 is usually too narrow, so it needn't be nearer the real one than the gap without."], "values": {"electronic_permittivity": 7.59, "refractive_index": 2.75, "principal_refractive_indices": [2.753, 2.755, 2.755], "birefringence": 0.002, "reflectance_below_the_gap": 0.218, "electronic_polarisability_Å3_per_formula_unit": 36.2, "electronic_permittivity_tensor": [[7.59, 0, 0], [0, 7.59, 0], [0, 0, 7.58]], "born_charges_e": [{"site": "Cu", "mean": 0.78, "tensor": [[0.81, 0, 0], [0, 0.81, 0], [0, 0, 0.72]]}, {"site": "Zn", "mean": 2.02, "tensor": [[2.0, -0.13, 0], [0.13, 2.0, 0], [0, 0, 2.06]]}, {"site": "Al", "mean": 2.39, "tensor": [[2.35, 0, 0], [0, 2.35, 0], [0, 0, 2.47]]}, {"site": "Te", "mean": -1.8, "tensor": [[-1.79, 0.13, 0.29], [0.13, -1.79, 0.29], [0.25, 0.25, -1.83]]}]}, "structure": {"cell": {"a": 6.048, "c": 12.057}, "sites": [["Cu", "2a", 0, 0, 0], ["Zn", "4d", 0, 0.5, 0.25], ["Al", "2b", 0, 0, 0.5], ["Te", "8i", 0.2457, 0.2457, 0.1226]], "relaxed_in": "r²SCAN+rVV10", "starting_structure": "a calculated one from the Alexandria database"}, "ground_state": {"method": "r²SCAN+rVV10", "program": "dft", "energy_above_hull_meV_per_atom": 0, "magnetic_order": "none"}, "notes_on_the_results": {"notes": ["The field's k-mesh was a little too coarse. So the response is corrected by two thirds of the change that r²SCAN shows from that mesh to a converged one, since HSE06's electronic permittivity changed by about that share in our tests. Uncorrected, its mean is 7.38."]}, "run_times": {"this_property": ["HSE06 single point (8 atoms, 16 k-points): 23 s on 16 vCPUs (Intel Xeon).", "HSE06 DFPT permittivity and Born charges with their ground state, 2 runs (8 atoms): 3.6 min (16 k-points) and 15 min (75 k-points) on 16 vCPUs (AMD EPYC).", "r²SCAN DFPT permittivity and Born charges with their ground state, 2 runs (8 atoms, 75 k-points): 1.7 min and 8.6 min (672-point k-mesh for the field's response in a reduced basis) on 16 vCPUs (AMD EPYC).", "Together these used 7.8 vCPU-hours."]}}